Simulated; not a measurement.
{"formula": "CsAuBr3", "space_group": "I4/mmm", "property": "relaxed structure and ground state", "method": {"name": "r²SCANh", "program": "dft", "in_general": "The crystal is relaxed with density functional theory in a plane-wave PAW code, using r²SCANh, a hybrid of r²SCAN with a tenth of exact exchange, with spin. DFT starts from a learned potential's guess (PET-MAD or PET-OMat) where that lies near the starting structure, and from the starting structure too where the guess goes far. A few collinear magnetic orders are tried wherever a moment survives, and the relaxation keeps the starting symmetry unless such an order lowers it. All this is at 0 K, for perfectly ordered crystals, without zero-point energy, spin–orbit coupling, a Hubbard U or long-range dispersion forces. Here r²SCAN relaxes each crystal first and searches its magnetic orders. r²SCANh then relaxes it again on a coarser k-mesh, and its energy is corrected to the usual mesh by the change that r²SCAN shows between the two. That leaves an error of about 2 meV per atom in an insulator, and up to 20 in a metal. Where both functionals give a crystal no moments and a gap of over 0.15 eV, and r²SCAN shows that the coarser mesh displaces its structure, that is corrected in the same way."}, "structure": {"cell": {"a": 7.832, "c": 11.493}, "sites": [["Cs", "4d", 0, 0.5, 0.25], ["Au", "2a", 0, 0, 0], ["Au", "2b", 0, 0, 0.5], ["Br", "4e", 0, 0, 0.2116], ["Br", "8h", 0.2768, 0.2768, 0]], "relaxed_in": "r²SCANh", "starting_structure": "a calculated one from the Materials Project", "before_relaxation": {"space_group": "I4/mmm", "cell": {"a": 7.81, "c": 11.461}, "sites": [["Cs", "4d", 0, 0.5, 0.25], ["Au", "2a", 0, 0, 0], ["Au", "2b", 0, 0, 0.5], ["Br", "4e", 0, 0, 0.2131], ["Br", "8h", 0.2746, 0.2746, 0]]}}, "values": {"volume_Å3_per_atom": 35.25, "density_g_per_cm3": 5.37, "formation_energy_eV_per_atom": -1.06, "band_gap_eV": 1.23, "least_direct_gap_eV": 1.25, "magnetic_order": "none"}, "notes_on_the_results": {"notes": ["Relaxed CsAuBr₃: space group I4/mmm, 10 atoms in the primitive cell, 35.25 Å³ per atom, 5.37 g/cm³", "Neighbours: Cs has 12 Br (4 at 3.94 and 8 at 4.00 Å) [CsBr₁₂ cuboctahedron]. Au1 has 6 Br (2 at 2.43 and 4 at 3.07 Å, the nearest two 180° apart). Au2 has 6 Br (4 at 2.47 and 2 at 3.32 Å) [AuBr₄ square]. Br1 has 2 Au at 2.43 and 3.32 Å (180° apart) and 4 Cs at 3.94 Å. Br2 has 2 Au at 2.47 and 3.07 Å (180° apart) and 4 Cs at 4.00 Å.", "Formation energy: −1.060 eV per atom, from bcc Cs (space group Im-3m), fcc Au (space group Fm-3m) and solid Br₂ (space group Cmce).", "Magnetism: no moments.", "r²SCAN had relaxed the crystal to 34.99 Å³ per atom.", "Band gap (r²SCANh): 1.23 eV, indirect, from a point near k = (0.4, 0, 0) to a point near k = (0.5, 0, 0). At their nearest, the two edges' k-points lie 0.08 Å⁻¹ apart. The least direct gap is 1.25 eV, at a point near k = (0.46, 0, 0). On this structure r²SCAN's gap is 0.84 eV, and its least direct gap is 0.86 eV. Here k is in the reciprocal axes of the conventional cell."]}, "run_times": {"this_calculation": ["r²SCAN single point, 4 runs (10 atoms): from 5 s (3×3×3 k-mesh) to 10 s (5×5×5 k-mesh) on 4 vCPUs (AMD EPYC), summing to 30 s.", "r²SCAN relaxation (10 atoms, 3×3×3 k-mesh, 4 steps): 10 s on 4 vCPUs (AMD EPYC).", "r²SCANh relaxation (10 atoms, 3×3×3 k-mesh, 4 steps): 43 s on 16 vCPUs (AMD EPYC).", "r²SCAN single point with band energies (10 atoms, 75 k-points, bands at 60 k-points): 28 s on 16 vCPUs (AMD EPYC).", "r²SCAN single point with band energies, 2 runs (10 atoms, 75 k-points): 10 s (bands at 19 k-points) and 21 s (bands at 33 k-points) on 4 vCPUs (AMD EPYC).", "r²SCANh single point (10 atoms, 75 k-points): 30 s on 16 vCPUs (AMD EPYC).", "r²SCANh single point with band energies (10 atoms, 75 k-points, bands at 2 k-points): 60 s on 16 vCPUs (AMD EPYC).", "Together these used 48 vCPU-minutes."]}}